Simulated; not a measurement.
{"material": "amorphous SiO₂/largely crystalline HfO₂ with an oxide layer of Hg, at 10.9×10¹⁴ cations/cm²", "family": "thinner and thicker dipole layers between amorphous silica and largely crystalline hafnia", "design": {"dopant": "Hg", "codopant": null, "share": 50, "cations": 12}, "added_cations_1e14_per_cm2": {"Hg": 10.88}, "method": "Learned potentials made this structure. NEP89 quenched the two films, and PET-MAD relaxed them, and then, with every mass set to 25 u, melted the middle of the stack at 5000 K, held it at 3200 K for 4.5 ps, cooled it to 1400 K in 9 ps and then to 100 K, and relaxed it. r²SCAN at 500 eV (PAW, Γ point, dipole correction) then relaxed it for up to 12 steps, towards 0.12 eV/Å. Atoms tagged 0 stayed where the potentials put them, and those tagged 2 moved as one body. The undoped stacks' and crystalline oxides' values were calculated beforehand in the DFT code, with the same PAW files. A threshold shift is the vacuum step of a blank, which is the same stack with a layer of HfO₂, less this stack's. The blank's layer has as many cations as this one. What HSE06 adds to the blank is taken from a blank with eight. No cell was tested for whether bonds still join the silica to the hafnia.", "check_against_measurements": "At this dose the method failed its check. With La, Al and Y, mean shifts from the blank were 0.37 V off, where predicting no shift gives 0.29, though the three came out in the measured order. From the stack with no layer, which wasn't the check's zero, they were 0.20 V off. The measured values were interpolated or scaled from other doses, and the other elements and quantities are unchecked at this one. No measured shift was compared for Hg.", "limits": "There is no silicon channel, gate metal or fixed charge, and the layer was put at the interface by hand. The potentials have no explicit long-range electrostatics. PET-MAD's energies favour large dipoles more than r²SCAN's do, so it probably exaggerates differences between layers. The slab's free faces can set its gap. The melt's height is fixed by an assumed volume for each oxide, which the added thickness mostly repeats.", "note": "This is one small glass. Its step scatters from glass to glass by 0.6 to 1.2 V, depending on the layer, so only the mean of many is a prediction. A state's shares are as the DFT code divides it among the atoms, and another division would give other shares.", "zero_of_the_shifts": "The blank only adds HfO₂ to HfO₂, which should shift nothing, yet its vacuum step lies 0.41 ± 0.05 V from that of the stack with no layer, for an unknown cause. So the zero of these shifts is unsure by about that much, and those from the blank were mostly more negative than the measured ones.", "r2SCAN": {"vacuum_step_hafnia_less_silica_eV": -1.69, "slab_gap_eV": 1.708, "highest_filled_state_shares": {"O": 0.83, "Si": 0.01, "Hf": 0.02, "Hg": 0.14}, "lowest_empty_state_shares": {"O": 0.52, "Si": 0.01, "Hf": 0.03, "Hg": 0.43}, "threshold_shift_V": -0.439, "largest_force_left_eV_per_angstrom": 0.383, "dopants": {"Hg": {"effective_coordination_number": 2.52, "oxygen_bond_angstrom": 2.095, "share_of_its_oxygens_on_Si": 0.21, "share_of_its_oxygens_on_Hf": 0.79}}, "Si_O_Si_bridges": 43, "oxygens_on_one_Si": 10, "O_O_bonds": 0}, "structure_from_the_learned_potentials": {"cell_angstrom": [10.5, 10.5, 30.0], "elements": "O Si O O O O O O O O O O O Si Si Si O O Si Si O O O O Si Si O Si Si O Si O Si O O O O Si O Si Si O O O Si O O O O O Si O O O O O O O Si O Si O Si O O Si Si Si Si O O O O Hf O O O Hf O O O Hf O O Hf O O Hf Hf O O Hf O O O O Hf O O O O Hf Hf O Hf O Hf Hf O Hf O O O Hf O O Hf O O Hf O O O Hf Hf O Hf O O O O Hf Hf O O Hf O O O O O Hf O O Hg Hg Hg Hg O Hg O O O O O O Hg Hg Hg Hg O O O O Hg Hg O Hg", "tags": "100110001110111100110010000011100110110001111101011010011110000111001100121121222111221122211111122121222221211212221121221121112212211221112221111111111111111111111111", "positions_angstrom": [[8.215, 10.482, 11.385], [8.002, 7.991, 5.919], [7.133, 3.147, 7.29], [7.94, 6.553, 9.35], [10.189, 3.721, 9.988], [8.863, 3.274, 5.382], [6.727, 7.056, 5.533], [1.797, 2.548, 8.369], [10.402, 5.161, 12.408], [6.153, 2.263, 14.654], [3.431, 6.455, 10.775], [3.029, 1.208, 6.455], [0.236, 9.793, 11.769], [6.924, 0.758, 10.797], [0.478, 4.788, 10.944], [3.681, 6.655, 12.363], [7.755, 9.486, 5.258], [6.931, 1.698, 5.034], [6.204, 5.324, 11.842], [3.612, 9.498, 12.029], [6.109, 5.636, 7.666], [7.339, 0.576, 7.394], [0.82, 6.223, 10.178], [2.779, 5.827, 8.271], [5.842, 5.8, 6.078], [6.678, 1.872, 8.161], [9.803, 2.257, 7.838], [6.895, 0.259, 5.835], [4.901, 9.182, 9.364], [8.966, 8.041, 12.214], [6.015, 1.486, 16.088], [10.271, 7.116, 8.05], [10.006, 3.238, 6.52], [2.592, 0.252, 12.014], [5.313, 6.559, 12.492], [5.298, 10.439, 5.837], [5.867, 5.261, 10.248], [6.683, 2.638, 13.158], [10.113, 4.796, 6.966], [2.876, 5.554, 6.671], [8.895, 7.682, 8.709], [7.21, 1.916, 9.675], [7.95, 5.359, 14.71], [6.016, 10.189, 9.98], [9.301, 9.271, 11.268], [0.699, 1.616, 13.046], [8.03, 8.326, 7.504], [2.062, 4.282, 10.647], [1.516, 6.285, 6.086], [4.958, 9.907, 12.79], [1.039, 0.693, 11.75], [4.183, 9.732, 8.003], [6.278, 1.525, 12.049], [0.881, 2.665, 5.87], [4.234, 6.1, 5.948], [9.314, 8.841, 9.72], [3.077, 8.122, 12.768], [3.753, 9.092, 10.472], [2.357, 5.716, 9.843], [3.01, 3.944, 6.478], [10.464, 6.344, 6.627], [6.355, 4.455, 5.263], [4.367, 0.51, 7.041], [0.024, 2.82, 16.567], [0.632, 1.344, 10.304], [6.349, 6.308, 9.106], [2.219, 2.569, 6.789], [7.271, 3.165, 5.678], [0.344, 2.464, 9.153], [5.563, 7.728, 9.135], [9.401, 7.14, 5.62], [5.075, 1.674, 7.943], [8.932, 6.981, 19.406], [9.073, 10.063, 24.539], [1.267, 2.071, 18.9], [6.764, 0.024, 16.027], [5.573, 8.6, 23.145], [9.143, 5.591, 20.824], [2.073, 0.823, 22.959], [2.074, 3.348, 23.147], [7.323, 0.857, 24.914], [8.402, 9.334, 16.293], [9.439, 0.486, 16.011], [7.092, 7.192, 21.343], [7.322, 7.481, 23.435], [3.821, 6.108, 24.906], [4.353, 5.481, 16.327], [6.918, 8.181, 19.577], [2.073, 10.065, 24.54], [3.824, 8.916, 24.966], [9.071, 0.817, 22.956], [10.415, 0.88, 17.796], [7.321, 2.076, 21.191], [1.681, 0.248, 16.736], [3.488, 1.954, 21.116], [8.681, 1.634, 18.686], [8.993, 6.396, 13.298], [3.823, 0.857, 24.91], [2.073, 8.598, 23.148], [2.535, 6.621, 18.645], [5.574, 6.074, 22.953], [2.178, 6.686, 20.668], [3.823, 2.232, 23.439], [9.073, 3.343, 23.15], [5.573, 4.817, 24.535], [7.32, 3.667, 24.965], [3.821, 7.484, 23.437], [7.317, 3.426, 18.952], [7.322, 8.915, 24.962], [4.11, 5.401, 18.247], [5.413, 4.127, 19.235], [0.324, 3.664, 24.965], [3.43, 4.92, 20.675], [5.574, 10.066, 24.539], [9.074, 8.594, 23.147], [0.32, 6.105, 24.915], [9.273, 1.607, 20.641], [5.457, 6.698, 19.201], [9.076, 6.067, 22.954], [2.089, 3.253, 20.373], [2.067, 6.072, 22.956], [3.824, 3.667, 24.965], [9.201, 3.647, 19.998], [10.059, 8.728, 19.797], [0.322, 7.478, 23.44], [0.01, 0.191, 19.871], [5.474, 5.638, 20.916], [3.922, 7.31, 21.394], [0.324, 8.914, 24.966], [7.322, 6.108, 24.906], [4.442, 1.001, 16.231], [2.072, 4.816, 24.538], [7.322, 2.23, 23.44], [9.935, 9.184, 17.789], [1.796, 8.772, 19.925], [0.323, 2.229, 23.439], [5.573, 3.35, 23.144], [8.061, 8.194, 14.656], [0.783, 5.024, 20.309], [0.479, 2.375, 21.402], [5.576, 0.824, 22.958], [9.073, 4.815, 24.539], [0.321, 0.855, 24.91], [2.736, 3.904, 18.355], [0.255, 4.193, 18.197], [3.322, 2.268, 17.304], [6.492, 8.975, 13.63], [2.588, 0.035, 20.712], [5.866, 3.979, 12.675], [2.51, 8.779, 17.643], [7.24, 8.299, 17.564], [5.353, 9.496, 19.578], [3.128, 5.553, 13.401], [6.462, 2.418, 17.309], [8.279, 2.813, 13.191], [7.721, 5.706, 12.018], [1.585, 6.103, 14.477], [9.301, 2.861, 14.917], [1.301, 0.782, 14.806], [9.191, 5.933, 16.666], [7.951, 4.84, 17.795], [7.28, 4.765, 20.79], [10.322, 6.756, 15.143], [8.287, 9.516, 20.292], [5.035, 9.107, 17.087], [6.106, 5.363, 15.434], [0.214, 7.33, 21.306], [6.015, 0.614, 20.552]]}, "structure_after_r2SCAN": {"cell_angstrom": [10.5, 10.5, 30.0], "elements": "O Si O O O O O O O O O O O Si Si Si O O Si Si O O O O Si Si O Si Si O Si O Si O O O O Si O Si Si O O O Si O O O O O Si O O O O O O O Si O Si O Si O O Si Si Si Si O O O O Hf O O O Hf O O O Hf O O Hf O O Hf Hf O O Hf O O O O Hf O O O O Hf Hf O Hf O Hf Hf O Hf O O O Hf O O Hf O O Hf O O O Hf Hf O Hf O O O O Hf Hf O O Hf O O O O O Hf O O Hg Hg Hg Hg O Hg O O O O O O Hg Hg Hg Hg O O O O Hg Hg O Hg", "tags": "100110001110111100110010000011100110110001111101011010011110000111001100121121222111221122211111122121222221211212221121221121112212211221112221111111111111111111111111", "positions_angstrom": [[8.123, 10.458, 11.453], [8.002, 7.991, 5.919], [7.133, 3.147, 7.29], [7.92, 6.563, 9.353], [10.156, 3.706, 9.971], [8.863, 3.274, 5.382], [6.727, 7.056, 5.533], [1.797, 2.548, 8.369], [10.301, 5.128, 12.37], [5.709, 2.347, 14.483], [3.338, 6.513, 10.746], [3.029, 1.208, 6.455], [0.155, 9.777, 11.779], [6.879, 0.74, 10.766], [0.427, 4.784, 10.914], [3.556, 6.671, 12.332], [7.755, 9.486, 5.258], [6.931, 1.698, 5.034], [6.061, 5.336, 11.757], [3.528, 9.505, 12.029], [6.109, 5.636, 7.666], [7.339, 0.576, 7.394], [0.759, 6.218, 10.154], [2.779, 5.827, 8.271], [5.842, 5.8, 6.078], [6.678, 1.872, 8.161], [9.803, 2.257, 7.838], [6.895, 0.259, 5.835], [4.878, 9.174, 9.356], [8.898, 8.006, 12.228], [5.715, 1.419, 15.796], [10.271, 7.116, 8.05], [10.006, 3.238, 6.52], [2.505, 0.25, 11.993], [5.191, 6.554, 12.472], [5.298, 10.439, 5.837], [5.746, 5.29, 10.176], [6.407, 2.621, 13.021], [10.113, 4.796, 6.966], [2.876, 5.554, 6.671], [8.895, 7.682, 8.709], [7.236, 1.896, 9.669], [7.676, 5.244, 14.567], [6.02, 10.152, 9.947], [9.216, 9.25, 11.292], [0.588, 1.542, 13.064], [8.03, 8.326, 7.504], [2.019, 4.296, 10.641], [1.516, 6.285, 6.086], [4.823, 9.947, 12.869], [0.955, 0.675, 11.725], [4.183, 9.732, 8.003], [6.06, 1.496, 11.925], [0.881, 2.665, 5.87], [4.234, 6.1, 5.948], [9.264, 8.846, 9.739], [2.978, 8.135, 12.773], [3.75, 9.111, 10.488], [2.302, 5.721, 9.822], [3.01, 3.944, 6.478], [10.464, 6.344, 6.627], [6.355, 4.455, 5.263], [4.367, 0.51, 7.041], [-0.147, 2.495, 16.424], [0.58, 1.339, 10.293], [6.333, 6.33, 9.082], [2.219, 2.569, 6.789], [7.271, 3.165, 5.678], [0.336, 2.464, 9.135], [5.532, 7.73, 9.118], [9.401, 7.14, 5.62], [5.075, 1.674, 7.943], [8.35, 6.84, 19.18], [8.536, 9.883, 24.277], [1.121, 1.668, 18.683], [6.593, 0.093, 15.605], [5.036, 8.42, 22.884], [8.673, 5.389, 20.58], [1.536, 0.642, 22.697], [1.537, 3.168, 22.885], [6.787, 0.676, 24.653], [8.005, 9.243, 16.124], [9.321, 0.205, 15.783], [6.497, 7.074, 21.096], [6.786, 7.301, 23.173], [3.285, 5.927, 24.644], [4.016, 5.358, 16.089], [6.48, 7.959, 19.3], [1.537, 9.885, 24.278], [3.288, 8.735, 24.704], [8.534, 0.637, 22.694], [10.108, 0.636, 17.644], [6.782, 1.925, 20.828], [1.454, -0.318, 16.619], [3.036, 1.794, 20.918], [8.38, 1.426, 18.404], [8.821, 6.314, 13.249], [3.287, 0.677, 24.648], [1.537, 8.418, 22.886], [2.08, 6.502, 18.296], [5.037, 5.894, 22.692], [1.657, 6.499, 20.436], [3.286, 2.052, 23.178], [8.536, 3.163, 22.888], [5.037, 4.636, 24.274], [6.783, 3.487, 24.703], [3.285, 7.303, 23.175], [6.829, 3.259, 18.781], [6.785, 8.735, 24.7], [3.697, 5.217, 17.974], [4.936, 3.964, 19.005], [-0.212, 3.484, 24.703], [2.919, 4.777, 20.356], [5.037, 9.886, 24.277], [8.538, 8.414, 22.885], [-0.216, 5.925, 24.653], [8.766, 1.39, 20.412], [4.982, 6.545, 18.92], [8.54, 5.886, 22.692], [1.66, 3.026, 20.136], [1.531, 5.891, 22.694], [3.287, 3.486, 24.703], [8.702, 3.452, 19.783], [9.533, 8.558, 19.655], [-0.214, 7.298, 23.178], [-0.433, -0.008, 19.747], [4.968, 5.503, 20.675], [3.396, 7.135, 21.12], [-0.213, 8.734, 24.705], [6.786, 5.928, 24.645], [4.129, 0.779, 15.939], [1.536, 4.635, 24.276], [6.785, 2.05, 23.179], [9.477, 8.98, 17.658], [1.235, 8.522, 19.751], [-0.213, 2.049, 23.177], [5.036, 3.169, 22.883], [7.844, 7.969, 14.587], [0.293, 4.836, 19.973], [-0.014, 2.205, 21.114], [5.039, 0.643, 22.696], [8.537, 4.634, 24.277], [-0.216, 0.674, 24.649], [2.292, 3.736, 18.06], [-0.19, 3.898, 18.004], [2.916, 2.14, 16.973], [6.306, 8.793, 13.523], [2.022, -0.174, 20.519], [5.665, 3.975, 12.517], [1.696, 8.264, 17.295], [6.626, 8.47, 17.346], [4.705, 9.239, 19.415], [2.975, 5.528, 13.303], [5.958, 2.19, 17.174], [8.004, 2.695, 13.147], [7.592, 5.674, 11.919], [1.41, 5.961, 14.404], [9.105, 2.625, 14.795], [1.08, 0.406, 14.695], [8.843, 5.712, 16.538], [7.489, 4.634, 17.579], [6.792, 4.642, 20.539], [10.127, 6.525, 15.126], [7.74, 9.399, 20.052], [4.542, 9.903, 17.496], [5.809, 5.274, 15.247], [-0.347, 7.066, 21.056], [5.42, 0.382, 20.447]]}, "run_times": ["melt and quench of 2 cells with the learned potential PET-MAD, 64 runs (168 atoms): 2,185 to 7,542 s each on 4 vCPUs (AMD EPYC, Intel Xeon).", "r²SCAN relaxation, 117 runs (168 atoms): 182 to 1,627 s each on 16 vCPUs (AMD EPYC, Intel Xeon).", "HSE06 single point, 3 runs (168 atoms): 560 to 1,955 s each on 16 vCPUs (AMD EPYC, Intel Xeon)."]}